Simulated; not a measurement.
{"formula": "RbCo2SbBr8", "space_group": "R-3", "property": "effective masses", "method": {"name": "r²SCAN+U+rVV10 without spin–orbit coupling or phonons, as the bare bands' conductivity masses, averaged over each edge's carriers at 300 K", "program": "The DFT code and BoltzTraP2 26.3.1"}, "notes": ["A carrier's mass is the harmonic mean over directions.", "The distance to the next band is the least at one k-point, among the states within 0.1 eV of the edge.", "Spin–orbit coupling on its heavy atoms can change the masses markedly.", "The moments are held in their order, which a real crystal may have lost at 300 K. Another order, even of nearly the same energy, can halve or double a heavy mass.", "Values are capped at 50 mₑ. A heavier mass is only rough, and the interpolation's noise can make it far too light.", "These masses can depend strongly on the U, and with the same U two codes differed by a quarter in one of our tests. Real carriers in such a crystal may hop as small polarons, which are left out.", "Coordinates of k are in the reciprocal axes of the conventional cell.", "The remaining notes are on the crystal's structure and ground state.", "In our tests on five chlorides and bromides, the gap in r²SCAN with a U was up to 1.5 eV too narrow.", "r²SCAN+U+rVV10 can choose the wrong magnetic order, or give one to a crystal that really has none."], "caution": "Some of these results are doubtful; see the notes after them.", "values": {"electron_mass_mₑ": 9.7, "electron_masses_by_direction_mₑ": {"in the ab plane": 6.7, "along c": "over 50"}, "electron_density_of_states_mass_mₑ": 12, "effective_density_of_conduction_states_at_300_K_per_cm3": 1.1e+21, "conduction_bottom_at": "near k = (0.34, 0.32, 0.02)", "distance_to_the_next_conduction_band_of_its_spin_eV": 0.17, "hole_mass_mₑ": 6.8, "hole_masses_by_direction_mₑ": {"in the ab plane": 6.7, "along c": 6.8}, "hole_density_of_states_mass_mₑ": 11, "effective_density_of_valence_states_at_300_K_per_cm3": 9.6e+20, "valence_top_at": "zone-boundary point k = (0, 0.5, 1)", "distance_to_the_next_valence_band_of_its_spin_eV": 0.09}, "structure": {"cell": {"a": 6.714, "c": 28.743}, "sites": [["Rb", "3a", 0, 0, 0], ["Co", "6c", 0, 0, 0.2498], ["Sb", "3b", 0, 0, 0.5], ["Br", "6c", 0, 0, 0.3312], ["Br", "18f", -0.002, 0.3132, 0.8899]], "relaxed_in": "r²SCAN+U+rVV10 (U = 2.3 eV on Co)", "starting_structure": "a calculated one from the Alexandria database"}, "ground_state": {"method": "r²SCAN+U+rVV10", "program": "dft", "energy_above_hull_meV_per_atom": 70, "magnetic_order": "antiferromagnetic"}, "notes_on_the_results": {"notes": ["Electrons, whose edge lies at a point near k = (0.34, 0.32, 0.02): 6.68 mₑ in the ab plane and 110 along c, with a harmonic mean of 9.73. Their density-of-states mass, with all bands and valleys, is 12.4 mₑ. At the edge's own wavevector, the next band of its spin lies 0.20 eV higher. Among the states within 0.1 eV of the edge, that vertical distance falls to about 0.17 eV."], "on_the_method": {"known_error": "We have no test on magnets or on bands as narrow as its electrons' and holes', whose masses depend strongly on the functional and the U, and whose real carriers often hop as small polarons."}}, "run_times": {"this_property": ["r²SCAN+U+rVV10 single point with band energies, 6 runs (12 atoms, 108 k-points, spin-polarised): from 16 s (bands at 7 k-points) to 79 s (bands at 320 k-points) on 16 vCPUs (Intel Xeon), summing to 4.4 min.", "BoltzTraP2, band interpolation and Boltzmann transport (12 atoms, 12 bands, 270 irreducible k-points): 8 s on 4 vCPUs (Intel Xeon).", "Together these used 71 vCPU-minutes."]}}